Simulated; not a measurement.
{"material": "amorphous Si₆₁Sr₂₁Ge₁₈ oxide", "family": "silicate glasses and oxynitrides", "design": {"base": "Si", "second": "Ge", "second_percent": 18, "third": "Sr", "third_percent": 21, "fourth": null, "fourth_percent": 0, "nitrogen": 0}, "nominal_atomic_percent": {"Ge": 6.45, "O": 64.16, "Si": 21.86, "Sr": 7.53}, "method": "One cell of this glass, which learned potentials quenched from the melt and DFT then relaxed. One cell's values scatter about the glass's. Springs kept the hot anions from pairing. So fast a quench leaves more disorder than a real glass has, and the composition may really crystallise or unmix. VASP then calculated the cells in r²SCAN+rVV10 at one k-point, without spin. A cell counts as relaxed if no force is over 0.15 eV/Å. A learned potential proposes how the ions follow a strain or a field, and directions in which it slides are pinned. That can leave one cell's modulus a fifth too high. The moduli are Voigt's averages, an upper bound. Neighbours are counted within 1.32 times the cation's usual distance to its three nearest anions, and their means are over the cations. The mean bond length averages each kind of bond's median. The formation energy is from the elements' crystals and molecules, whose runs had their own cutoff and k-meshes, with no correction. The electrons' responses are plain r²SCAN's. The spectrum is of independent electrons on a finer mesh, with the empty bands raised by HSE06's shift. Tauc's line is fitted where α is 30,000 to 200,000 per cm, and no gap is given where it ends well below the cells' lowest transitions. The index is at 633 nm, from ε∞ in a finite field, with that spectrum's dispersion.", "check_against_measurements": {"summary": "Against measurements on dense films and bulk glasses of oxides and oxynitrides, this method's mean error, and its root-mean-square error in a change, were: density 1% low and 5% (45 cases); Young's modulus 18% low and 21% (29 cases); index 1% high and 3% (34 cases); dielectric constant κ 3% low and 37% (76 cases); Tauc gap 13% low and 23% (31 cases, and 1 with no value). Over amorphous materials of all sorts, they were 1% high and 2% for 50 bond lengths, and 1% high and 13% for 53 coordination numbers. No formation energy or thermal conductivity was compared.", "properties": {"density": {"bar": "met", "least_change_taken_as_resolved": "12%"}, "Young's modulus": {"bar": "missed, with an error in a change of 21% (23% among films), against a bar of 11% and 64% for predicting no change", "least_change_taken_as_resolved": "26%"}, "refractive index": {"bar": "missed, with an error in a change of 4.1% among films, against a bar of 3.5% and 19% for predicting no change", "least_change_taken_as_resolved": "7%"}, "dielectric constant κ": {"bar": "missed, with an error in a change of 37% (45% among films), against a bar of 15% and 90% for predicting no change", "least_change_taken_as_resolved": "57%"}, "Tauc gap": {"bar": "missed, with an error in a change of 23%, against a bar of 9% and 39% for predicting no change", "least_change_taken_as_resolved": "26%"}, "mean bond length": {"bar": "missed, with an error in a change of 2.7% among films, against a bar of 2% and 22% for predicting no change", "least_change_taken_as_resolved": "4%"}, "mean coordination number": {"bar": "missed, with an error in a change of 13% (15% among films), against a bar of 10% and 69% for predicting no change", "least_change_taken_as_resolved": "17%"}}}, "atoms_in_the_cell": {"Ge": 6, "O": 64, "Si": 22, "Sr": 8}, "density_g_per_cm3": 3.254, "youngs_modulus_gpa": 69.176, "mean_coordination": 4.667, "mean_bond_length_angstrom": 1.975, "formation_energy_ev_per_atom": -2.839, "bulk_modulus_gpa": 48.831, "shear_modulus_gpa": 27.366, "failures": [], "structure_from_the_learned_potential": {"cubic_cell_side_angstrom": 11.274, "positions_angstrom": {"Ge": [[8.111, 2.628, 5.423], [1.844, 1.364, 3.518], [8.332, 2.843, 0.286], [5.859, 1.194, 0.594], [0.099, 2.506, 5.948], [0.177, 9.164, 5.291]], "O": [[3.96, 2.385, 7.549], [0.628, 8.955, 1.115], [7.897, 7.352, 9.813], [0.38, 4.193, 5.395], [0.21, 2.538, 3.081], [8.213, 10.371, 5.985], [8.182, 6.493, 3.188], [0.135, 7.04, 2.907], [1.621, 6.079, 6.778], [4.567, 4.404, 10.485], [1.915, 11.22, 10.957], [7.342, 8.056, 7.22], [1.362, 1.413, 5.242], [7.988, 3.574, 6.931], [2.539, 6.813, 1.69], [7.057, 8.517, 1.822], [3.485, 9.319, 10.15], [8.566, 10.874, 10.089], [0.73, 8.227, 8.178], [9.723, 3.63, 0.864], [3.563, 9.958, 1.515], [9.792, 2.097, 5.325], [5.557, 7.997, 8.972], [5.674, 10.67, 6.852], [4.966, 9.586, 3.689], [0.229, 10.322, 6.649], [7.617, 1.498, 1.206], [1.735, 8.392, 5.685], [2.051, 5.753, 4.108], [5.187, 2.742, 1.139], [4.432, 0.41, 11.05], [0.89, 4.787, 1.853], [0.351, 9.649, 3.674], [10.636, 0.095, 0.322], [1.879, 4.794, 10.014], [7.689, 5.797, 5.678], [8.998, 6.798, 0.828], [5.628, 6.609, 4.243], [7.104, 4.051, 11.165], [11.099, 10.518, 9.208], [0.971, 2.303, 0.534], [5.578, 0.277, 2.161], [3.5, 6.764, 10.03], [9.933, 8.751, 10.656], [8.893, 2.22, 9.939], [7.644, 3.501, 4.021], [0.425, 2.408, 7.63], [2.603, 2.819, 2.665], [7.036, 1.234, 5.433], [1.258, 0.303, 2.221], [3.367, 0.423, 3.739], [10.384, 6.215, 9.971], [5.412, 5.257, 1.613], [5.542, 4.253, 6.292], [3.279, 8.073, 7.746], [3.072, 4.111, 5.753], [7.555, 8.323, 4.892], [9.457, 9.002, 7.768], [7.781, 0.83, 7.909], [3.812, 5.029, 8.108], [6.485, 1.26, 10.169], [6.758, 5.699, 8.143], [9.511, 8.784, 2.486], [9.966, 8.265, 5.486]], "Si": [[7.195, 6.779, 4.476], [4.106, 3.849, 7.033], [1.152, 3.184, 1.939], [8.553, 8.786, 6.307], [1.819, 7.635, 7.116], [9.315, 7.219, 10.557], [1.765, 5.033, 5.525], [10.036, 10.355, 10.47], [4.298, 10.736, 2.81], [1.491, 6.146, 2.63], [6.989, 4.843, 6.79], [3.367, 10.544, 0.001], [3.384, 5.112, 9.678], [6.95, 7.261, 8.556], [5.579, 4.185, 0.452], [7.908, 0.973, 9.502], [10.942, 9.504, 7.972], [0.845, 0.636, 0.713], [7.063, 0.101, 6.646], [8.371, 7.673, 2.027], [3.998, 8.071, 9.245], [11.16, 8.639, 2.442]], "Sr": [[5.147, 3.905, 3.59], [7.521, 10.472, 3.29], [2.306, 0.85, 7.707], [4.812, 7.544, 2.047], [1.174, 7.216, 10.868], [10.983, 3.804, 9.806], [9.713, 4.452, 3.088], [5.054, 8.672, 5.849]]}}, "structure_relaxed_by_dft": {"cubic_cell_side_angstrom": 11.235, "positions_angstrom": {"Ge": [[8.071, 2.597, 5.388], [1.832, 1.37, 3.509], [8.331, 2.821, 0.298], [5.838, 1.193, 0.599], [0.089, 2.48, 5.938], [0.174, 9.147, 5.266]], "O": [[3.95, 2.366, 7.56], [0.641, 8.944, 1.097], [7.863, 7.328, 9.791], [0.359, 4.178, 5.381], [0.214, 2.521, 3.072], [8.177, 10.336, 5.943], [8.155, 6.466, 3.16], [0.155, 7.054, 2.924], [1.596, 6.06, 6.769], [4.586, 4.4, 10.448], [1.895, 11.191, 10.889], [7.318, 8.01, 7.182], [1.362, 1.406, 5.236], [7.978, 3.54, 6.907], [2.545, 6.792, 1.68], [7.035, 8.492, 1.786], [3.476, 9.298, 10.113], [8.504, 10.822, 10.068], [0.723, 8.228, 8.153], [9.726, 3.607, 0.876], [3.536, 9.925, 1.513], [9.75, 2.046, 5.298], [5.538, 7.967, 8.936], [5.633, 10.601, 6.826], [4.944, 9.534, 3.679], [0.225, 10.315, 6.617], [7.604, 1.474, 1.213], [1.734, 8.371, 5.657], [2.068, 5.747, 4.113], [5.181, 2.745, 1.156], [4.402, 0.428, 11.023], [0.873, 4.794, 1.869], [0.351, 9.663, 3.657], [10.584, 0.111, 0.324], [1.882, 4.762, 10.011], [7.679, 5.76, 5.651], [9.004, 6.772, 0.819], [5.601, 6.564, 4.235], [7.112, 4.044, 11.143], [11.037, 10.531, 9.165], [0.973, 2.309, 0.522], [5.561, 0.266, 2.16], [3.488, 6.742, 10.01], [9.919, 8.72, 10.598], [8.874, 2.198, 9.901], [7.61, 3.485, 3.988], [0.425, 2.389, 7.622], [2.602, 2.837, 2.662], [6.973, 1.221, 5.402], [1.272, 0.307, 2.2], [3.358, 0.431, 3.734], [10.353, 6.184, 9.897], [5.412, 5.256, 1.622], [5.526, 4.222, 6.273], [3.262, 8.046, 7.727], [3.052, 4.082, 5.75], [7.527, 8.285, 4.859], [9.413, 8.984, 7.732], [7.745, 0.816, 7.872], [3.798, 5.02, 8.084], [6.451, 1.284, 10.133], [6.748, 5.662, 8.121], [9.484, 8.769, 2.471], [9.936, 8.221, 5.458]], "Si": [[7.173, 6.738, 4.452], [4.094, 3.824, 7.024], [1.148, 3.189, 1.927], [8.519, 8.749, 6.269], [1.805, 7.618, 7.093], [9.295, 7.19, 10.505], [1.75, 5.01, 5.517], [9.989, 10.33, 10.434], [4.278, 10.695, 2.809], [1.497, 6.142, 2.638], [6.977, 4.807, 6.767], [3.341, 10.517, 0.001], [3.384, 5.092, 9.66], [6.928, 7.228, 8.524], [5.586, 4.181, 0.463], [7.867, 0.967, 9.464], [10.892, 9.502, 7.94], [0.838, 0.644, 0.701], [7.016, 0.087, 6.616], [8.353, 7.651, 2.006], [3.983, 8.046, 9.221], [11.134, 8.642, 2.429]], "Sr": [[5.082, 3.885, 3.58], [7.498, 10.45, 3.282], [2.307, 0.82, 7.706], [4.803, 7.53, 2.034], [1.164, 7.174, 10.841], [10.946, 3.776, 9.741], [9.686, 4.447, 3.095], [5.019, 8.593, 5.816]]}}, "run_times": ["melt and quench on the learned potential PET-MAD-S 1.6 (with VASP's single points, to correct its pressure), 6 runs (100 to 101 atoms): 5,412 to 9,518 s each on 4 vCPUs (AMD EPYC).", "r²SCAN+rVV10 relaxation in VASP, 6 runs (100 to 101 atoms): 281 to 3,084 s each on 16 vCPUs (AMD EPYC, Intel Xeon).", "r²SCAN response to a field in VASP, 4 runs (100 to 101 atoms): 821 to 1,958 s each on 16 vCPUs (AMD EPYC, Intel Xeon).", "r²SCAN+rVV10 force constants in VASP, 4 runs (100 to 101 atoms): 883 to 1,599 s each on 16 vCPUs (AMD EPYC, Intel Xeon).", "r²SCAN+rVV10 elastic constants in VASP, 5 runs (100 to 101 atoms): 788 to 1,385 s each on 16 vCPUs (AMD EPYC).", "HSE06 levels in VASP, 4 runs (100 to 101 atoms): 141 to 215 s each on 16 vCPUs (AMD EPYC).", "r²SCAN optical spectrum in VASP, 4 runs (100 to 101 atoms): 395 to 768 s each on 16 vCPUs (AMD EPYC).", "r²SCAN response to a field in VASP (again, by damped steps, as the Born charges had missed their sum rule), 3 runs (100 to 101 atoms): 2,199 to 8,484 s each on 16 vCPUs (AMD EPYC).", "r²SCAN+rVV10 elastic constants in VASP, with no result: 982 s on 16 vCPUs (AMD EPYC)."]}